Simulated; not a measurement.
{"material": "amorphous SiO₂/largely crystalline HfO₂ with an oxide layer of 50% Pb and 50% Sr", "family": "dipole layers between amorphous silica and largely crystalline hafnia", "design": {"dopant": "Sr", "codopant": "Pb", "share": 50}, "added_cations_1e14_per_cm2": {"Pb": 3.63, "Sr": 3.63}, "method": "Learned potentials made this structure. NEP89 quenched the two films, and PET-MAD relaxed them, and then, with every mass set to 25 u, melted the middle of the stack at 5000 K, held it at 3200 K for 4.5 ps, cooled it to 1400 K in 9 ps and then to 100 K, and relaxed it. r²SCAN at 500 eV (PAW, Γ point, dipole correction) then relaxed it for up to 12 steps, towards 0.12 eV/Å. Atoms tagged 0 stayed where the potentials put them, and those tagged 2 moved as one body. The undoped stacks' and crystalline oxides' values were calculated beforehand in the DFT code, with the same PAW files. A threshold shift is the vacuum step of a blank, which is the same stack with a layer of HfO₂, less this stack's.", "check_against_measurements": "This method missed its check: for six elements, differences between mean shifts were 0.32 V off, where 0.25 was allowed and predicting no change gives 0.44. That supports a large change's direction, and not its size. The other quantities are unchecked. No measured shift was compared for Pb. Measured with Sr alone, in other stacks: the most negative of five caps of unknown dose (Kirsch et al., Applied Physics Letters, 2008), whose shifts were 0.25 to 0.6 V in size (Sivasubramani et al., VLSI Symposium 2007).", "limits": "There is no silicon channel, gate metal or fixed charge, and the layer was put at the interface by hand. The potentials have no explicit long-range electrostatics. PET-MAD's energies favour large dipoles more than r²SCAN's do, so it probably exaggerates differences between layers. The slab's free faces can set its gap. The melt's height is fixed by an assumed volume for each oxide, which the added thickness mostly repeats.", "note": "This is one small glass. Its step scatters from glass to glass by 0.6 to 1.2 V, depending on the layer, so only the mean of many is a prediction. A state's shares are as the DFT code divides it among the atoms, and another division would give other shares.", "zero_of_the_shifts": "The blank only adds HfO₂ to HfO₂, which should shift nothing, yet its vacuum step lies 0.26 ± 0.05 V from that of the stack with no layer, for an unknown cause. So the zero of these shifts is unsure by about that much, and those from the blank were mostly more negative than the measured ones.", "threshold_shift_of_all_cells_V": {"mean": -1.064, "standard_error": 0.081, "cells": 126, "mean_from_the_stack_with_no_layer": -0.791}, "r2SCAN": {"vacuum_step_hafnia_less_silica_eV": -1.167, "slab_gap_eV": 2.742, "highest_filled_state_shares": {"Si": 0.01, "O": 0.74, "Hf": 0.03, "Sr": 0.01, "Pb": 0.2}, "lowest_empty_state_shares": {"Si": 0.01, "O": 0.33, "Hf": 0.02, "Sr": 0.08, "Pb": 0.55}, "threshold_shift_V": -0.238, "largest_force_left_eV_per_angstrom": 0.131, "dopants": {"Pb": {"effective_coordination_number": 3.12, "oxygen_bond_angstrom": 2.288, "share_of_its_oxygens_on_Si": 0.17, "share_of_its_oxygens_on_Hf": 0.83}, "Sr": {"effective_coordination_number": 4.91, "oxygen_bond_angstrom": 2.46, "share_of_its_oxygens_on_Si": 0.26, "share_of_its_oxygens_on_Hf": 0.74}}, "Si_O_Si_bridges": 46, "oxygens_on_one_Si": 4, "O_O_bonds": 0}, "structure_from_the_learned_potentials": {"cell_angstrom": [10.5, 10.5, 29.0], "elements": "Si O Si O O Si Si O Si O O O O Si O Si O O O O Si O Si O O Si Si Si O O O O Si O O Si O O O Si O O O Si O Si O O O O O O O Si Si O O O O O O O Si Si Si O Si O O Si O O O Hf O O O Hf Hf O Hf O O O O O O O O O O Hf O O O Hf O O O Hf O O O O O Hf O O O Hf O Hf O Hf Hf O Hf O O O O O Hf Hf O Hf Hf O O O Hf O Hf Hf O O Hf O O O Hf O Hf Hf Sr O Pb O O Sr O Pb O Sr Pb O O O Sr Pb", "tags": "0000110001101111111110100001111010101101010011010100110011100000000011001221112122121221222111111121221122212212212212111222111122122112212221111111111111111111", "positions_angstrom": [[4.75, 7.036, 8.563], [2.42, 5.132, 5.817], [0.911, 1.338, 6.082], [9.968, 1.146, 5.313], [8.454, 0.651, 11.961], [7.362, 5.69, 9.212], [4.015, 5.354, 6.194], [6.361, 6.863, 8.773], [9.177, 10.267, 5.746], [10.33, 8.194, 9.855], [5.87, 0.5, 11.842], [8.077, 5.046, 7.915], [2.235, 3.644, 12.513], [4.378, 0.474, 11.123], [6.533, 4.575, 10.056], [0.196, 8.222, 11.443], [3.06, 4.712, 10.322], [9.767, 7.132, 12.214], [4.613, 0.836, 9.513], [2.217, 8.762, 9.197], [1.722, 4.681, 9.385], [4.184, 5.686, 7.803], [3.029, 8.315, 10.513], [8.884, 2.545, 8.028], [4.571, 6.675, 5.406], [6.017, 2.934, 6.17], [1.333, 4.062, 6.41], [7.134, 1.32, 11.281], [7.296, 7.972, 12.432], [7.45, 5.374, 12.445], [3.945, 9.392, 11.224], [9.097, 10.41, 7.386], [0.64, 3.581, 12.004], [2.568, 8.235, 5.426], [4.952, 4.173, 12.133], [8.727, 3.839, 7.054], [0.1, 9.771, 11.951], [7.113, 1.242, 9.649], [7.56, 3.459, 5.965], [8.136, 6.795, 11.827], [10.188, 4.301, 6.417], [7.153, 2.819, 11.883], [1.618, 2.688, 5.576], [0.97, 7.788, 8.778], [1.306, 6.216, 8.985], [9.99, 0.68, 11.415], [4.386, 8.223, 7.502], [0.316, 1.923, 12.053], [6.209, 0.022, 7.421], [9.906, 0.772, 9.815], [0.701, 8.116, 7.244], [10.209, 9.089, 5.225], [0.601, 4.036, 10.412], [3.396, 4.68, 11.941], [6.171, 10.5, 5.791], [0.667, 1.459, 7.681], [8.346, 6.417, 10.254], [3.264, 5.986, 12.849], [4.065, 7.18, 10.014], [5.818, 1.536, 5.33], [7.659, 10.104, 5.216], [1.819, 3.884, 7.932], [4.148, 8.184, 5.88], [5.887, 1.155, 8.531], [1.2, 8.951, 5.94], [4.926, 4.071, 5.777], [9.696, 1.158, 8.272], [5.078, 9.391, 5.29], [10.27, 4.302, 13.097], [6.503, 4.278, 11.652], [1.77, 10.483, 5.951], [5.759, 2.565, 7.74], [1.633, 5.715, 18.117], [4.391, 2.47, 23.36], [0.391, 9.474, 21.772], [6.908, 4.206, 20.075], [4.039, 9.975, 18.594], [5.532, 9.317, 19.661], [7.057, 7.72, 22.257], [1.976, 8.181, 15.545], [4.394, 5.969, 23.359], [3.248, 0.721, 23.782], [9.428, 0.639, 19.615], [5.69, 7.718, 23.73], [9.538, 7.747, 19.681], [0.393, 5.972, 21.772], [5.642, 9.473, 21.773], [9.578, 4.221, 19.719], [0.438, 4.22, 23.726], [8.167, 2.47, 21.968], [8.169, 5.97, 21.966], [2.766, 4.057, 18.413], [6.93, 7.685, 20.096], [6.848, 9.439, 18.164], [4.336, 4.474, 19.674], [5.602, 6.004, 19.739], [3.992, 4.217, 16.831], [1.509, 0.729, 20.063], [8.498, 4.22, 23.779], [0.245, 5.996, 19.576], [5.639, 2.471, 21.773], [3.249, 7.721, 23.781], [3.35, 1.188, 16.206], [1.363, 9.678, 17.903], [0.388, 2.469, 21.769], [9.643, 2.469, 23.356], [3.247, 4.221, 23.784], [1.503, 7.763, 20.084], [5.689, 4.219, 23.729], [9.646, 9.469, 23.36], [6.534, 0.768, 20.034], [9.642, 5.969, 23.357], [0.441, 0.721, 23.729], [8.165, 4.278, 18.192], [1.806, 4.22, 22.256], [2.919, 9.471, 21.97], [2.658, 0.793, 18.041], [5.642, 5.97, 21.772], [0.426, 0.573, 15.227], [7.944, 4.424, 16.114], [1.409, 2.536, 18.022], [8.5, 0.722, 23.784], [4.393, 9.47, 23.358], [7.056, 0.72, 22.258], [9.337, 5.984, 17.918], [0.19, 9.435, 19.598], [8.109, 7.712, 18.114], [7.908, 0.727, 16.103], [2.916, 2.471, 21.971], [2.92, 5.969, 21.97], [5.553, 2.633, 19.704], [5.689, 0.722, 23.731], [1.806, 0.72, 22.254], [0.336, 9.313, 16.013], [6.632, 2.484, 18.003], [8.168, 9.471, 21.976], [1.808, 7.72, 22.255], [7.542, 7.528, 16.126], [8.499, 7.718, 23.783], [0.44, 7.722, 23.728], [7.055, 4.22, 22.255], [1.554, 4.126, 20.174], [7.958, 0.701, 18.112], [0.12, 2.428, 19.603], [9.675, 5.932, 14.797], [3.352, 1.277, 11.968], [9.341, 2.283, 15.474], [9.749, 8.31, 14.816], [6.683, 5.906, 18.055], [2.833, 7.774, 17.863], [1.827, 7.889, 11.596], [5.14, 2.54, 16.01], [3.834, 2.171, 18.918], [2.243, 1.536, 13.968], [6.245, 5.827, 15.761], [9.391, 9.325, 17.646], [4.463, 7.553, 19.486], [9.219, 2.483, 17.882], [7.701, 9.323, 14.342], [3.35, 7.905, 13.807]]}, "structure_after_r2SCAN": {"cell_angstrom": [10.5, 10.5, 29.0], "elements": "Si O Si O O Si Si O Si O O O O Si O Si O O O O Si O Si O O Si Si Si O O O O Si O O Si O O O Si O O O Si O Si O O O O O O O Si Si O O O O O O O Si Si Si O Si O O Si O O O Hf O O O Hf Hf O Hf O O O O O O O O O O Hf O O O Hf O O O Hf O O O O O Hf O O O Hf O Hf O Hf Hf O Hf O O O O O Hf Hf O Hf Hf O O O Hf O Hf Hf O O Hf O O O Hf O Hf Hf Sr O Pb O O Sr O Pb O Sr Pb O O O Sr Pb", "tags": "0000110001101111111110100001111010101101010011010100110011100000000011001221112122121221222111111121221122212212212212111222111122122112212221111111111111111111", "positions_angstrom": [[4.75, 7.036, 8.563], [2.42, 5.132, 5.817], [0.911, 1.338, 6.082], [9.968, 1.146, 5.313], [8.532, 0.643, 11.954], [7.339, 5.662, 9.186], [4.015, 5.354, 6.194], [6.361, 6.863, 8.773], [9.177, 10.267, 5.746], [10.301, 8.151, 9.827], [5.969, 0.3, 11.758], [8.077, 5.046, 7.915], [2.301, 3.737, 12.417], [4.437, 0.482, 11.144], [6.514, 4.524, 10.001], [0.2, 8.163, 11.414], [3.138, 4.749, 10.232], [9.763, 7.044, 12.146], [4.63, 0.812, 9.521], [2.195, 8.802, 9.178], [1.771, 4.706, 9.345], [4.184, 5.686, 7.803], [2.978, 8.34, 10.503], [8.884, 2.545, 8.028], [4.571, 6.675, 5.406], [6.017, 2.934, 6.17], [1.333, 4.062, 6.41], [7.181, 1.218, 11.237], [7.234, 7.816, 12.278], [7.508, 5.236, 12.38], [3.787, 9.466, 11.293], [9.097, 10.41, 7.386], [0.737, 3.531, 11.905], [2.568, 8.235, 5.426], [4.987, 4.172, 12.097], [8.727, 3.839, 7.054], [0.12, 9.724, 11.87], [7.146, 1.214, 9.611], [7.56, 3.459, 5.965], [8.166, 6.668, 11.759], [10.188, 4.301, 6.417], [7.108, 2.716, 11.837], [1.618, 2.688, 5.576], [0.97, 7.788, 8.778], [1.354, 6.229, 8.944], [10.066, 0.649, 11.367], [4.386, 8.223, 7.502], [0.438, 1.888, 11.921], [6.209, 0.022, 7.421], [9.908, 0.733, 9.786], [0.701, 8.116, 7.244], [10.209, 9.089, 5.225], [0.659, 4.039, 10.346], [3.473, 4.741, 11.841], [6.171, 10.5, 5.791], [0.667, 1.459, 7.681], [8.392, 6.304, 10.197], [3.373, 6.07, 12.711], [4.09, 7.271, 10.013], [5.818, 1.536, 5.33], [7.659, 10.104, 5.216], [1.819, 3.884, 7.932], [4.148, 8.184, 5.88], [5.887, 1.155, 8.531], [1.2, 8.951, 5.94], [4.926, 4.071, 5.777], [9.696, 1.158, 8.272], [5.078, 9.391, 5.29], [10.336, 4.216, 12.996], [6.515, 4.191, 11.582], [1.77, 10.483, 5.951], [5.759, 2.565, 7.74], [2.285, 5.448, 17.414], [5.066, 2.195, 22.729], [1.066, 9.198, 21.141], [7.549, 3.928, 19.475], [4.627, 9.708, 18.186], [6.204, 9.038, 19.046], [7.732, 7.445, 21.626], [2.524, 8.092, 15.013], [5.069, 5.693, 22.728], [3.923, 0.445, 23.151], [10.078, 0.384, 19.094], [6.365, 7.443, 23.099], [10.211, 7.477, 19.048], [1.068, 5.697, 21.141], [6.317, 9.197, 21.143], [10.245, 3.974, 19.132], [1.113, 3.944, 23.096], [8.842, 2.195, 21.338], [8.845, 5.695, 21.336], [3.369, 3.749, 17.666], [7.621, 7.422, 19.484], [7.442, 9.118, 17.492], [5.068, 4.262, 18.68], [6.286, 5.743, 19.118], [4.22, 3.534, 15.892], [2.155, 0.468, 19.473], [9.173, 3.945, 23.149], [0.951, 5.718, 18.941], [6.314, 2.196, 21.142], [3.924, 7.446, 23.15], [4.184, 0.657, 15.742], [1.987, 9.423, 17.366], [1.063, 2.194, 21.138], [10.318, 2.194, 22.726], [3.922, 3.946, 23.154], [2.174, 7.463, 19.461], [6.364, 3.944, 23.098], [10.321, 9.194, 22.729], [7.216, 0.505, 19.358], [10.317, 5.694, 22.726], [1.116, 0.446, 23.098], [8.816, 4.014, 17.638], [2.481, 3.945, 21.625], [3.594, 9.196, 21.339], [3.314, 0.507, 17.524], [6.317, 5.694, 21.141], [1.035, 0.645, 14.9], [8.579, 4.133, 15.581], [2.007, 2.216, 17.38], [9.175, 0.447, 23.153], [5.068, 9.195, 22.728], [7.731, 0.445, 21.628], [10.041, 5.716, 17.298], [0.813, 9.201, 19.024], [8.767, 7.445, 17.552], [8.305, 0.539, 15.589], [3.592, 2.196, 21.34], [3.595, 5.694, 21.339], [6.164, 2.378, 19.071], [6.364, 0.447, 23.1], [2.481, 0.444, 21.624], [0.962, 9.328, 15.492], [7.185, 2.28, 17.374], [8.843, 9.195, 21.345], [2.483, 7.445, 21.625], [8.326, 7.153, 15.525], [9.174, 7.442, 23.152], [1.115, 7.446, 23.097], [7.73, 3.945, 21.625], [2.239, 3.878, 19.509], [8.589, 0.432, 17.561], [0.754, 2.158, 18.99], [10.443, 6.013, 14.608], [3.621, 1.453, 12.034], [9.649, 2.159, 14.715], [10.327, 8.4, 14.312], [7.418, 5.679, 17.485], [3.456, 7.544, 17.293], [1.799, 7.792, 11.513], [5.892, 2.076, 15.368], [4.392, 1.934, 18.424], [2.807, 1.995, 14.158], [6.927, 5.536, 15.15], [9.977, 9.188, 17.104], [5.166, 7.279, 18.809], [9.79, 2.198, 17.351], [8.119, 9.135, 14.07], [4.117, 7.903, 13.561]]}, "run_times": ["melt and quench of 2 cells with the learned potential PET-MAD, 64 runs (160 atoms): 3,573 to 6,079 s each on 4 vCPUs (AMD EPYC, Intel Xeon).", "r²SCAN relaxation, 128 runs (160 atoms): 104 to 586 s each on 16 vCPUs (AMD EPYC, Intel Xeon).", "HSE06 single point, 4 runs (160 atoms): 405 to 635 s each on 16 vCPUs (AMD EPYC)."]}